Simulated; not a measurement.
{"property": "binding of a point defect to a dislocation", "host": "AlSb", "host_structure": "zinc-blende", "dislocation": "90° Shockley partial", "burgers_vector": "1/6⟨112⟩, 2.52 Å long", "line": "⟨110⟩", "glide_plane": "{111}", "core": "Al core", "form": "glide set, with the double-period reconstruction", "defect": "In in place of Al", "series": ["Substitutes for Al, and its vacancy, at the 90° Shockley partial (Al core; double period) in AlSb, by defect", "In in place of Al at the dislocations of AlSb, by dislocation"], "definition": "The defect's energy in the perfect crystal less that at its best place found at the core, each over the same cell without it, so that a positive value means attraction. The defect is defined by the atoms added and removed, and may take any shape. The main value has the Fermi level at the middle of each method's own gap, and on each side the charge that HSE06 makes stable there, among those found. The cores' own bands keep their filling.", "cell": "A periodic cell of 576 atoms, 17.5 Å long along the line, has two straight dislocations of opposite sign, joined by a ribbon of intrinsic stacking fault. Each lies 21 Å from the nearest other, and the cell was strained to cancel its mean stress, except along the line. The two cores are chemically unlike, and can carry opposite charges, which shifts each one's electrostatic potential. One dislocation takes the defect.", "method": "Plane-wave PAW DFT in our DFT code, at 0 K, with no vibrations or spin–orbit coupling. Every run has a cutoff of 330 eV (the middle of its fade, and below the program's default for many elements), with our DFT code's larger frozen core for Sb, and Gaussian smearing of 0.01 eV. r²SCAN relaxed the structures, at its own lattice. The values in HSE06 and a dielectric-dependent r²SCAN hybrid (9.7% exact exchange, which is 1/ε∞ in r²SCAN) are single points on those. Each supercell's energy follows our DFT code's search for lower electronic states, magnetic ones included. The reference is a perfect supercell of 576 atoms with the same length along the line. Forces are under 0.02 eV/Å, at the k-point (¼, ¼, ¼). Charged cells have Kumagai and Oba's correction, with r²SCAN's static permittivity (a mean of 11.6), and the two cells are aligned by the potential at the atoms farthest from the cores. A charge counts only where our own test finds its carriers bound to the defect, and not spread through the cell or along a core. A carrier that only a hybrid's own relaxation would trap is missed.", "search": "At the core the learned potential PET-MAD made 64 relaxations, from unlike sites and from random leaps. At each charge of the main search another learned potential relaxed 44 starts. DFT relaxed 29 structures: the lowest of those and some sites picked for their strain or bonding, and at other charges its own lowest and some with a bond opened. The perfect crystal was searched likewise, with 4 in DFT.", "known_errors": "This kind of calculation missed its small check against measurements. In Si, r²SCAN binds neutral O 44% and neutral B 90% more strongly than measured, and neutral Au 53% more weakly, though measurements average over sites. A weaker check of sites, mostly against images of nitride alloys, passed with 9 of 10: in eight cases in GaN, AlN and diamond (four from one experiment) r²SCAN puts the solute on the observed side of the core, as its size alone would, and in GaN it picks the dislocation that gathers more Al, but not the one that gathers more Mg. Binding energies in other hosts, and the charge levels, are unchecked. In 15 repeats, a cell with 1.8 times the atoms changed r²SCAN's binding by 0.025 eV (3%) on average, and by up to 0.08 eV (20%) for a charged dopant in GaAs. In 5, a longer line changed it by 0.016 eV (1%) on average. In 29 random cases, two searches from different seeds, one twice as wide and neither with exchanges of atoms, gave main values within 0.05 eV in 25. For a vacancy and an interstitial in SiC they differed by 0.6 and 0.7 eV (19 and 66%). In 6 cases the energy at some charge differed by over 0.1 eV, so the other charges and the levels are less sure. On 67 bindings in 14 semiconductors, r²SCAN in VASP differed by 0.024 eV (2%) on average, and at most by 0.18 eV (43%), for Cu in InP. That leaves out five in which VASP ended in another spin state, and those in which it gave no value. In 58 tests of r²SCAN, PBEsol and RPBE on small cells, these settings gave forces within 0.5% of those at 600 eV with the default cores.", "charge": {"at_the_core": 0, "in_the_perfect_crystal": 0}, "binding_energy_eV": {"r²SCAN": 0.21, "HSE06": 0.18, "dielectric-dependent r²SCAN hybrid": 0.2}, "by_charge": {"+3": {"r²SCAN at the core": "3 Sb at 2.76–2.78 Å, 1.0 μB, but not stable while the clean core is neutral, so the core itself may hold these carriers", "r²SCAN in the perfect crystal": "not calculated"}, "+2": {"r²SCAN at the core": "3 Sb at 2.77–2.78 Å, 0.0 μB", "r²SCAN in the perfect crystal": "leaves holes in a band"}, "+1": {"r²SCAN at the core": "3 Sb + 1 Al at 2.82–2.88 Å, 1.0 μB", "r²SCAN in the perfect crystal": "not calculated"}, "0": {"r²SCAN at the core": "1 Al + 3 Sb at 2.67–2.89 Å, 0.0 μB", "r²SCAN in the perfect crystal": "4 Sb at 2.80 Å, 0.0 μB", "binding_eV": {"r²SCAN": 0.21, "HSE06": 0.18}}, "−2": {"r²SCAN at the core": "changes the other dislocation's bonds, probably by passing carriers to it", "r²SCAN in the perfect crystal": "leaves electrons in a band"}}, "charge_levels": {"about": "Transitions between the charges that count, in eV above the perfect crystal's valence edge, so with no shallow, hydrogen-like ones. HSE06 has only the charges that r²SCAN makes stable, or nearly so, in or near its gap, at the core or in the crystal. The core's are given only within the window in which the clean core stays neutral, as judged by the clean array's bands and by opening a bond to trap two carriers.", "r²SCAN": {"crystal's_gap": 1.52, "in_the_perfect_crystal": "none found", "window": [0.31, 0.85], "at_the_core": "none found", "binding_eV_with_the_Fermi_level_at_the_window's_ends": [0.21, 0.21]}, "HSE06": {"crystal's_gap": 1.79, "in_the_perfect_crystal": "none found", "window": [0.37, 1.15], "at_the_core": {"+2/+1": 0.4, "+1/0": 0.43}, "binding_eV_with_the_Fermi_level_at_the_window's_ends": [0.18]}}, "by_place": {"about": "r²SCAN's binding at each unlike place that it relaxed, with the charge 0 there and in the perfect crystal.", "columns": ["x from the core's middle (Å)", "y", "the clean site's volume (% over the crystal's)", "nearest atoms", "binding (eV)"], "rows": [[0.8, 0.3, -2.1, "1 Al + 3 Sb at 2.67–2.89 Å", 0.21], [-3.0, 0.3, 0.2, "1 Al + 3 Sb at 2.68–2.87 Å", 0.21], [3.0, 0.3, 1.4, "1 Al + 3 Sb at 2.68–2.87 Å", 0.19], [-0.8, 0.3, -2.8, "1 Al + 3 Sb at 2.67–2.88 Å", 0.17], [-0.2, -3.4, 5.9, "4 Sb at 2.83–2.88 Å", 0.16], [10.1, -10.6, 0.0, "4 Sb at 2.80–2.81 Å", 0.0, "between the dislocations"], [2.4, 3.8, -5.2, "4 Sb at 2.77–2.80 Å", -0.12]]}, "structures_in_r²SCAN": {"about": "Of the main states. Atoms are given in Å from the guest, with z along the line, and at the core y normal to {111}. The crystal's nearest neighbours are 2.68 Å apart. A Löwdin charge depends on its basis, and suits only a comparison of the two places.", "clean_core": {"period_ang": 8.74, "in_8.74_ang_of_line": {"rings_of_3_4_5_or_7_atoms": {"5": 4, "7": 8}, "atoms_without_their_four_usual_neighbours": {"Al bonded to 1 Al and 3 Sb": 4}}, "shortest_and_longest_bonds_ang": {"Al–Sb": [2.62, 2.8], "Al–Al": [2.6, 2.6]}, "least_and_greatest_bond_angle_deg": [91, 136]}, "at_the_core": {"ang_from_the_core's_middle": 0.9, "side": "level with its middle", "clean_site's_Voronoi_volume_percent_over_the_crystal's": -2.1, "clean_site's_neighbours": {"Al": 1, "Sb": 3}, "electron's_potential_energy_at_the_clean_site_over_the_far_atoms'_eV": 0.79, "nearest_atoms": "1 Al + 3 Sb at 2.67–2.89 Å", "ang_off_its_site": 0.1, "host_atoms_that_moved_over_0.3_bonds": 0, "Lowdin_charge_e": -0.04, "moment_added_to_the_cell_muB": 0.0, "atoms": ["In 0.00 0.00 0.00", "Al 2.45 0.06 -1.07", "Sb -1.73 -1.12 -1.90", "Sb -0.88 2.62 0.74", "Sb -0.01 -1.06 2.69", "Al 1.58 3.54 0.82", "Al 2.49 -0.20 3.09", "Sb 3.78 -1.07 0.93", "Al -1.01 -3.68 -1.47", "Sb 2.85 2.67 -1.34", "Al -2.05 3.50 -1.44", "Al -4.16 -0.19 -1.29", "Sb -0.89 2.54 -3.63", "Sb 0.52 -4.50 0.68", "Al -1.63 0.04 -4.35", "Al -0.63 -3.64 2.95", "Al -1.61 0.04 4.47", "Sb 2.75 2.49 2.98"]}, "in_the_perfect_crystal": {"nearest_atoms": "4 Sb at 2.80 Å", "ang_off_its_site": 0.0, "host_atoms_that_moved_over_0.3_bonds": 0, "Lowdin_charge_e": 0.02, "moment_added_to_the_cell_muB": 0.0, "relaxation_volume_from_the_cell's_pressure_ang3": 10.1, "atoms": ["In 0.00 0.00 0.00", "Sb 1.32 -0.94 -2.29", "Sb 1.32 -0.94 2.28", "Sb 0.00 2.80 0.00", "Sb -2.64 -0.93 0.00", "Al 0.00 0.00 4.40", "Al 0.00 0.00 -4.40", "Al -3.81 0.00 2.20", "Al -2.54 -3.60 0.00", "Al 3.82 0.00 -2.20", "Al -3.81 0.00 -2.20", "Al -1.27 3.60 2.20", "Al 2.54 3.60 0.00", "Al 1.27 -3.60 -2.20", "Al -1.27 3.60 -2.20", "Al 1.27 -3.60 2.20", "Al 3.82 0.00 2.20"]}}, "run_times": ["r²SCAN relaxation of the host alone in the dipole's cell, with a search for lower electronic states, in our DFT code (576 atoms): 659 s on 32 vCPUs (AMD EPYC).", "a search of a defect's sites and shapes, with the learned potential PET-MAD, 2 runs (576 atoms): 183 to 294 s each on 16 vCPUs (AMD EPYC 9755).", "r²SCAN relaxation of the defect in the dipole's cell, with a search for lower electronic states, in our DFT code, 29 runs (576 atoms): 35 to 123 s each on one H100.", "relaxations with a learned potential, and not DFT, 8 runs (576 atoms): 3 to 8 s each on one shared H100.", "r²SCAN relaxation of the host after the guest has left, in the dipole's cell, with a search for lower electronic states, in our DFT code, 2 runs (576 atoms): 54 to 57 s each on one H100.", "HSE06 single point of the defect in the dipole's cell, with a search for lower electronic states, in our DFT code, 5 runs (576 atoms): 64 to 69 s each on one H100.", "HSE06 single point of the host alone in the dipole's cell, with a search for lower electronic states, in our DFT code (576 atoms): 63 s on one H100.", "r²SCAN relaxation of carriers that the clean core traps, in the dipole's cell, with a search for lower electronic states, in our DFT code, 2 runs (576 atoms): 35 to 84 s each on one H100.", "HSE06 single point of carriers that the clean core traps, in the dipole's cell, with a search for lower electronic states, in our DFT code (576 atoms): 69 s on one H100.", "dielectric-dependent r²SCAN hybrid single point of the defect in the dipole's cell, with a search for lower electronic states, in our DFT code (576 atoms): 91 s on one H100.", "dielectric-dependent r²SCAN hybrid single point of the host alone in the dipole's cell, with a search for lower electronic states, in our DFT code (576 atoms): 90 s on one H100.", "r²SCAN relaxation of the host alone in the perfect supercell, with a search for lower electronic states, in our DFT code (576 atoms): 31 s on one H100.", "r²SCAN relaxation of the defect in the perfect supercell, with a search for lower electronic states, in our DFT code, 4 runs (576 atoms): 34 to 43 s each on one H100.", "HSE06 single point of the defect in the perfect supercell, with a search for lower electronic states, in our DFT code (576 atoms): 70 s on one H100.", "HSE06 single point of the host alone in the perfect supercell, with a search for lower electronic states, in our DFT code (576 atoms): 67 s on one H100.", "dielectric-dependent r²SCAN hybrid single point of the defect in the perfect supercell, with a search for lower electronic states, in our DFT code (576 atoms): 94 s on one H100.", "dielectric-dependent r²SCAN hybrid single point of the host alone in the perfect supercell, with a search for lower electronic states, in our DFT code (576 atoms): 93 s on one H100."]}